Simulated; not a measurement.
{"property": "XPS core-level shifts at a defect", "host": "monoclinic HfO₂", "formula": "HfO2", "space_group": "P2_1/c", "defect": "Al on a site of Hf next to Al on a site of Hf", "symbol": "Al_Hf–Al_Hf(-2)", "charge": -2, "series": ["Core-level shifts of Al in monoclinic HfO₂", "Core-level shifts of the host's atoms around a guest on a site of Hf next to Al on a site of Hf in monoclinic HfO₂"], "method": "Every value is calculated by DFT, and not measured, in the plane-wave PAW program VASP 6.6.1. The cell has 144 sites, on a lattice from r²SCAN in our DFT code, with one mean-value k-point, a cutoff of 410 eV and the PAW files Al_GW, Hf_sv_GW and O. The start is the lowest state of this charge in an earlier search of many sites, shapes and spins, in r²SCAN and HSE06. Its relaxation is in the meta-GGA r²SCAN, as a closed shell. That state's bonds, charges and core levels are used to choose at most three atoms, within 5.5 Å of the defect. On that structure, r²SCAN, the screened hybrid HSE06 and the GGA PBEsol give each one's binding energy as the difference of two total energies (ΔSCF), without and with a whole core hole. Its electron leaves the cell, the valence electrons relax, and the atoms and the other core electrons are held. The hole has no spin, and there is no spin–orbit coupling. Such an energy holds a constant of the PAW file, so only its shift is given, from a reference in the same supercell. Our own code aligns each cell with the perfect one by its far atoms' core levels, and takes out the potential of a charged defect's images, as Kumagai and Oba's point charges (Phys. Rev. B 89, 195205) in the crystal's calculated static permittivity. Bader charges are from critic2, with the smooth valence density summed in the whole density's basins, so they can differ from all-electron ones. The warm-ups start from neutral atoms' density, which in a charged cell draws a harmless warning from VASP's mixer (BRMIX).", "definitions": "A positive shift is to a higher binding energy. It's that between two peaks of one sample, with one Fermi level, in the limit of few defects. A defect that moves the Fermi level also moves all the peaks together, which isn't counted. A charged defect's own potential is counted, with no screening by free carriers or by a nearby defect of the other sign. The initial-state part is from the Kohn–Sham core level in the ground state, and the screening part is the rest, which is negative where the electrons screen the hole better than at the reference. The final state is the one that an SCF with a closed shell reached, and there are no satellites, widths or intensities. Few atoms lie beside a dilute defect, so a shift doesn't show that its peak could be seen. A small v is a vacancy.", "lab_check": "This method missed its lab check, whose mark was a mean miss of 25%. On 36 shifts of a host's atom with one or two known bonds changed, r²SCAN's mean miss was 0.63 eV, or 56% of the measured shifts' mean size (59% in HSE06 and 52% in PBEsol). Of the 34 that were measured at 0.3 eV or more, it gave 33 the right sign and 1 almost no shift, but it gave the smaller shift of Si–H in silicon the wrong sign. All are lines of O, C, Si, Ge or As, so no metal's line was checked, and none was measured at a lone defect in a bulk crystal. They are of the same bond at a surface, at an interface or in a film, where its strain, screening and charge differ. Our shift was too large in 13 of the 14 where our defect was charged (mostly O–H), and too small in 15 of the 22 where it was neutral. On 6 shifts between two forms of a guest, mostly in heavily doped or implanted samples, r²SCAN's mean miss was 2.55 eV (89%), with every sign right. Most of that miss is from two shifts in SiO₂ between forms of opposite charge, which it made about 2.5 times too large.", "known_error": "In our tests in r²SCAN, a cell about twice as large moved 35 shifts at 16 charged defects by a mean 0.02 eV (1.5% of their mean size) and at most 0.08, and 12 shifts at 6 neutral ones by a mean 0.04 eV (6%) and at most 0.15, at a deep defect in silicon. A cutoff of 600 eV with harder PAW files for the light elements moved 20 shifts by a mean 0.01 eV (0.7%). Like atoms' core levels in the perfect cells differ by up to 0.04 eV, and mostly by under 0.01, so a shift of under 0.1 eV means little. Searching 61 defects again, with three times the random moves, found a lower state at 7 of their 183 stable charges (4%).", "notes": ["In our tests on a few gas molecules, the frozen core of this PAW file for Al put two Al 2p shifts a mean 0.15 eV (12%) off all-electron ΔSCF's in PySCF."], "lines": [{"line": "Al 2p", "atom": "Al1", "which": "the defect's own Al", "neighbours_in_r²SCAN": "5 O at 1.85 to 2.02 Å", "Bader_charge_in_r²SCAN_e": 2.51, "against": "the line of Al_Hf(-1) in the same crystal", "shift_eV": {"r²SCAN": -0.25, "HSE06": -0.25, "PBEsol": -0.24}, "agreement_between_methods": "The three methods agree on the sign. They span 0.01 eV, or 4% of their mean size.", "parts_in_r²SCAN_eV": {"initial_state": -0.28, "screening": 0.03}, "alignment_and_images_included_in_r²SCAN_eV": -0.24, "reference_sites_in_r²SCAN": [{"neighbours": "6 O at 1.85 to 2.12 Å", "Bader_charge_e": 2.52}]}, {"line": "Al 2p", "atom": "Al2", "which": "the defect's own Al", "neighbours_in_r²SCAN": "6 O at 1.87 to 2.21 Å", "Bader_charge_in_r²SCAN_e": 2.52, "against": "the line of Al_Hf(-1) in the same crystal", "shift_eV": {"r²SCAN": -0.45, "HSE06": -0.47, "PBEsol": -0.42}, "agreement_between_methods": "The three methods agree on the sign. They span 0.05 eV, or 11% of their mean size.", "parts_in_r²SCAN_eV": {"initial_state": -0.48, "screening": 0.03}, "alignment_and_images_included_in_r²SCAN_eV": -0.24, "reference_sites_in_r²SCAN": [{"neighbours": "6 O at 1.85 to 2.12 Å", "Bader_charge_e": 2.52}]}, {"line": "O 1s", "atom": "O6", "which": "the O whose bonds the defect changes most, or one of several such, which is on or near a site of its own, 1.9 Å from the nearest part of the defect", "neighbours_in_r²SCAN": "1 Al at 1.92 Å and 2 Hf at 2.11 to 2.15 Å", "Bader_charge_in_r²SCAN_e": -1.43, "against": "the line of O on the same kind of site in the perfect crystal", "shift_eV": {"r²SCAN": -1.02, "HSE06": -1.08, "PBEsol": -0.98}, "shift_from_the_mean_line_of_all_its_sites_eV": {"r²SCAN": -0.77, "HSE06": -0.82, "PBEsol": -0.74}, "agreement_between_methods": "The three methods agree on the sign. They span 0.10 eV, or 10% of their mean size.", "parts_in_r²SCAN_eV": {"initial_state": -1.07, "screening": 0.05}, "alignment_and_images_included_in_r²SCAN_eV": -0.52, "reference_sites_in_r²SCAN": [{"is_this_atom's": true, "share": 0.5, "neighbours": "4 Hf at 2.14 to 2.25 Å", "Bader_charge_e": -1.35, "shift_from_the_mean_eV": 0.24}, {"share": 0.5, "neighbours": "3 Hf at 2.04 to 2.14 Å", "Bader_charge_e": -1.29, "shift_from_the_mean_eV": -0.24}]}], "structure_in_r²SCAN": {"shape": "One Al lies on a 7-fold site of Hf, with 5 O at 1.85 to 2.02 Å. One Al lies on a 7-fold site of Hf, with 6 O at 1.87 to 2.21 Å. Those two atoms are 4.05 Å apart.", "largest_force_eV_per_Å": 0.03, "triplet_above_the_closed_shell_at_this_structure_and_k_point_eV": 4.64, "nearest_and_most_shifted_atoms": {"columns": "atom, x, y and z (Å from the defect's middle), Bader charge (e), and initial-state shift (eV; Al 2p, Hf 4f and O 1s) from its own site in the perfect crystal, or for one of the defect's own atoms from its reference", "rows": ["Al1 0.252 1.487 -1.351 +2.51 -0.28", "Al2 -0.251 -1.487 1.351 +2.52 -0.48", "O3 1.735 0.403 -1.142 -1.39 -0.60", "O4 1.138 2.901 -2.171 -1.42 -0.52", "O5 1.287 -0.440 1.504 -1.39 -0.65", "O6 -1.085 -0.427 -0.019 -1.43 -1.07", "O7 0.679 -2.924 0.473 -1.41 -0.63", "O8 0.375 -2.171 3.048 -1.38 -0.56", "O9 0.825 2.126 0.389 -1.37 -0.57", "O10 -0.589 0.236 -2.657 -1.45 -0.69", "O11 -1.374 2.425 -0.592 -1.45 -0.61", "O12 -1.847 -2.574 2.054 -1.43 -0.70", "O13 -1.433 0.030 2.440 -1.37 -0.61", "O14 -1.231 2.715 -3.263 -1.31 -0.95", "O15 -1.703 -2.817 -0.685 -1.30 -1.18", "Hf16 2.474 1.013 0.752 +2.63 -0.50", "Hf17 -2.096 -1.105 -1.794 +2.64 -0.63"]}, "references": {"Al_Hf(-1)": "One Al lies on a 7-fold site of Hf, with 6 O at 1.85 to 2.12 Å."}, "primitive_cell_Å": ["5.1136 0.0000 -0.0068", "0.0000 5.1816 0.0000", "-0.8647 0.0000 5.2237"], "supercell_matrix": [[-1, 2, -1], [1, 2, 1], [2, -1, -1]], "nearest_image_Å": 12.4}, "run_times": ["r²SCAN relaxation in VASP, with core levels and a triplet's single point, 2 runs (144 atoms): 535 to 904 s each on 16 vCPUs (AMD EPYC).", "r²SCAN relaxation of the perfect cell in VASP, with core levels and Bader charges (144 atoms): 341 s on 16 vCPUs (AMD EPYC).", "r²SCAN single point in VASP, and its Bader charges in critic2, 3 runs (144 atoms): 180 to 300 s each on 16 vCPUs (AMD EPYC, Intel Xeon).", "r²SCAN single points without a core hole and with each, in VASP, from a semilocal warm-up, 3 runs (144 atoms): 285 to 1,224 s each on 16 vCPUs (AMD EPYC, Intel Xeon).", "HSE06 single point without a core hole, in VASP, from a semilocal warm-up, 3 runs (144 atoms): 1,096 to 1,415 s each on 16 vCPUs (AMD EPYC, Intel Xeon).", "HSE06 single point with a core hole, in VASP, from a semilocal warm-up, 6 runs (144 atoms): 1,254 to 2,035 s each on 16 vCPUs (AMD EPYC, Intel Xeon).", "PBEsol single points without a core hole and with each, in VASP, from a semilocal warm-up, 3 runs (144 atoms): 393 to 549 s each on 16 vCPUs (AMD EPYC, Intel Xeon).", "PBEsol single point without a core hole, in VASP, from a semilocal warm-up (144 atoms): 222 s on 16 vCPUs (AMD EPYC)."]}